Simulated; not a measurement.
{"subject": "A step of wet etching: the Ge–H bond of GeH(GeH₃)(OH)–H, attacked in water by HF₂⁻, with 3 further water molecules", "context": "The cluster is a free molecule that stands for one site of germanium, with no lattice to hold it. The etchant is met in buffered and dilute HF. Clusters and etchants are crossed systematically, so this needn't be a workable etch, and one step's rate isn't a film's etch rate.", "cluster_smiles": "[OH][GeH:1]([GeH3])[H:2]", "etchant_smiles": "[F-:3].F", "numbered_atoms": "1 is the centre, 2 leaves it, and 3 or an atom like it attacks. Protons on N, O, S and halogens are free to move, so the names are of the starting forms.", "total_charge": -1, "method": {"search": "A learned potential (OrbMol-v2), with a correction for the solvent that we fitted to DFT, searched at random for the complexes, intermediates and saddles, with protons passing directly or by way of the other molecules. It kept only paths on which the named etchant breaks the named bond, though a water may bind the centre too, and which leave the cluster's other bonds whole. So an attack by another of the molecules, on another bond or on a capping group may be faster. Most of that search ran on a quicker network that we taught to copy the potential, which then refined the lowest. All structures are closed shells, so no path by way of radicals, or of the solid's own electrons and holes, was searched.", "structures_and_vibrations": "B3LYP-D4 in PySCF, in a C-PCM continuum of water with SMD's radii (but at least 2 Å for metals), then converged the lowest candidates, followed each saddle downhill to both its ends by relaxations in short steps, and gave the vibrations, by differences of its forces. Its basis is def2-SVP on H to F, and def2-TZVP on heavier atoms without the main groups' f functions, with diffuse functions on N, chalcogens and halogens. Every structure, vibration and energy here is from DFT or beyond. ", "energies": "Final energies are single points by PySCF, in the def2-TZVPD basis with density fitting, in SMD's continuum of water at 25 °C, with SMD18's radii for Br and I and at least 2 Å for each metal. Elements past Kr have def2's scalar-relativistic core potentials, and there is no other relativity, no spin–orbit coupling and no counterpoise correction. The second continuum is C-PCM, with 1.2 times the van der Waals radii (1.32 Å for H, and at least 2.4 Å for metals) and no surface tensions. The values in a vacuum are on the same structures. There most ions with two or more negative charges don't bind their last electrons, which only the basis holds in. CCSD(T) is a composite estimate of its basis limit in a vacuum, with ωB97M-V's solvation energy added: Hartree–Fock in quadruple zeta, MP2's correlation extrapolated from triple and quadruple zeta (both by PySCF), and Psi4's DLPNO-CCSD(T) less its local MP2 in triple zeta, with its normal cut-offs, but for a tight one on pairs and looser ones on triples. The bases are jun-cc-pV(n+d)Z for H, B to F and Al to Cl, cc-pwCVnZ for the d block, and aug-cc-pwCVnZ less its highest diffuse shell for the heavier p block, with core potentials from Cu on. The d block's outer cores and the heavier p block's d shells are correlated, and other cores are frozen. On 14 small reactions of ours, the local approximation was 0.014 eV (0.6% of their mean size) from canonical CCSD(T) on average, and at most 0.04 eV (3%), and bound every complex a little too weakly.", "charges_and_bond_orders": "Charges, Wiberg's bond orders (both in intrinsic atomic orbitals) and frontier levels are ωB97M-V's in SMD. Atoms are numbered by their lines in that point's own structure, and angles are in degrees.", "free_energies": "A free energy adds to each method's energy the zero-point and thermal terms of a rigid rotor and harmonic oscillator, with Grimme's free-rotor entropy for soft modes, at 1 mol/L. Each state is the lowest arrangement that was found for it, with no symmetry number or entropy of conformers, so values are for one bond. Changes of conformer and of hydrogen bonds, the moves of protons away from an intermediate's centre or within the reactants' and products' complexes, and a metal's uptake of water are all taken to be fast.", "barriers_and_rates": "The barrier is the largest rise in free energy along the path, from the separate reactants, their complex, or any intermediate that is reached before that rise's top. B3LYP-D4, with estimated thermal terms, judges which minima off the path are so reached. But where such a minimum seemed deep enough to raise the barrier, and its way in lay within about 30 kJ/mol of that top, ωB97M-V at 25 °C settles it for all methods. Every method's barrier is along the path that is lowest by ωB97M-V, which needn't be its own lowest. Rates are Eyring's, with no tunnelling or recrossing. The continuum is that of pure water at 25 °C at every temperature, which is a rough stand-in for a hot or concentrated bath, and its own entropy is counted in the energy. Bringing molecules together costs a gas's entropy here, so a barrier from the separate reactants probably grows too fast with temperature, by roughly 15 kJ/mol in 100 K, and these rates give no reliable activation energy."}, "known_errors": "These calculations missed their check against measurements, in every method. On 31 measured rates of molecules in water, ωB97M-V's barriers are 13 kJ/mol (17%) off on average, which is over a hundredfold in rate. It orders 49 of 53 clearly different pairs of molecules' rates rightly, but its differences are about as far off as the measured ones are large. Against 19 etch rates of Si, Ge and their compounds, each taken as one site's barrier, it's 27 kJ/mol (30%) off, and orders only 16 of 21 clear pairs rightly, so it doesn't predict selectivities. Its 22 activation energies are 30 kJ/mol (51%) too low on average. No molecule tested an oxidation, fluoride's attack on Si, or any bond of Si or Ge but Si–O, and nothing tested HfO₂, ZrO₂, a low-k film or any III–V compound but AlN. For bonds of Ge, ωB97M-V rightly makes SiGe slower than Si in TMAH, but with a barrier 40 kJ/mol (46%) too high. That of Ge in H₂O₂ is 57 (83%) too high, which wrongly makes it slower than Si there, though it really etches far faster. In our own tests, three new searches in place of the one, with an earlier and less thorough way of following them up, moved 102 barriers by 4 kJ/mol (6%) on average, 13 of them by over 10, and by at most 26. Converging and vibrating the structures again in a triple-zeta basis on every atom moved 21 smaller cases' barriers by 1.2 kJ/mol (1.4%) on average, and by at most 4. The forces leave out the grid's response. Adding it, on a finer grid, moved 34 structures' free energies by 0.3 kJ/mol on average (0.4% of a typical barrier), and by at most 3.", "separate_reactants": {"about": "The zero of every level is the cluster alone at 1 mol/L, and the etchant together with its waters at 1 mol/L, each in the continuum. The etchant's waters are arranged as in a further search, for forms with fewer hydrogen bonds, whose softer vibrations lower the free energy. ", "cluster": {"centre": "Ge2", "centre's_charge": 0.71, "centre's_neighbours": [{"atoms": "Ge2–H5", "group": "H, which leaves", "length_ang": 1.545, "bond_order": 0.93, "charge": -0.11}, {"atoms": "Ge2–O1", "group": "OH", "length_ang": 1.837, "bond_order": 0.73, "charge": -0.9, "hydrogen_bonds_accepted": 0, "angle_from_the_leaving_atom": 107}, {"atoms": "Ge2–Ge3", "group": "GeH₃", "length_ang": 2.438, "bond_order": 0.96, "charge": 0.25, "angle_from_the_leaving_atom": 113}, {"atoms": "Ge2–H6", "group": "H", "length_ang": 1.539, "bond_order": 0.95, "charge": -0.1, "angle_from_the_leaving_atom": 110}], "highest_filled_eV": -9.608, "lowest_empty_eV": 1.107}, "etchant_with_its_waters": {"molecules": "HF₂⁻ + 3 H₂O", "highest_filled_eV": -11.33, "imaginary_modes_counted_as_real_per_cm": ["52i"]}}, "mechanism": "direct: no adduct of the new group was found to lie on the path", "lowest_path_found": [{"point": "the reactants' complex", "molecules": "Ge₂H₆O + HF₂⁻ + 3 H₂O", "free_energy_at_25_C_kJ_per_mol": {"ωB97M-V": 29.2, "PBE0-D3(BJ)": 25.1, "r²SCAN-D4": 20.7, "LC-ωPBE-D3(BJ)": 32.0, "ωB97M-V in C-PCM": 27.0}, "energy_without_thermal_terms_by_ωB97M-V_kJ_per_mol": -37.5, "centre": "Ge2", "centre's_charge": 0.7, "centre's_neighbours": [{"atoms": "Ge2–H4", "group": "H, which leaves", "length_ang": 1.544, "bond_order": 0.93, "charge": -0.1}, {"atoms": "Ge2–O1", "group": "OH", "length_ang": 1.834, "bond_order": 0.72, "charge": -0.84, "hydrogen_bonds_accepted": 2, "angle_from_the_leaving_atom": 107}, {"atoms": "Ge2–Ge3", "group": "GeH₃", "length_ang": 2.436, "bond_order": 0.97, "charge": 0.25, "angle_from_the_leaving_atom": 114}, {"atoms": "Ge2–H11", "group": "H", "length_ang": 1.539, "bond_order": 0.95, "charge": -0.09, "angle_from_the_leaving_atom": 110}]}, {"point": "saddle 1", "what": "Between the two ends of its descents, Ge2–F5 forms, Ge2–H4 breaks and H15 moves from F6 to H4.", "unstable_mode_per_cm": "498i", "that_mode_mostly_changes": ["F6–H15", "H4–H15", "Ge2–H4"], "free_energy_at_25_C_kJ_per_mol": {"ωB97M-V": 127.3, "PBE0-D3(BJ)": 122.1, "r²SCAN-D4": 105.7, "LC-ωPBE-D3(BJ)": 136.1, "ωB97M-V in C-PCM": 123.4}, "energy_without_thermal_terms_by_ωB97M-V_kJ_per_mol": 58.0, "centre": "Ge2", "centre's_charge": 0.94, "centre's_neighbours": [{"atoms": "Ge2–H4", "group": "H₂, which leaves", "length_ang": 1.931, "bond_order": 0.34, "charge": -0.28}, {"atoms": "Ge2–O1", "group": "OH", "length_ang": 1.81, "bond_order": 0.77, "charge": -0.9, "hydrogen_bonds_accepted": 0, "angle_from_the_leaving_atom": 91}, {"atoms": "Ge2–Ge3", "group": "GeH₃", "length_ang": 2.437, "bond_order": 0.94, "charge": 0.25, "angle_from_the_leaving_atom": 88}, {"atoms": "Ge2–F5", "group": "F", "length_ang": 1.956, "bond_order": 0.39, "charge": -0.65, "hydrogen_bonds_accepted": 1, "angle_from_the_leaving_atom": 177}, {"atoms": "Ge2–H11", "group": "H", "length_ang": 1.537, "bond_order": 0.91, "charge": -0.1, "angle_from_the_leaving_atom": 86}], "other_changing_bonds": [{"atoms": "H4–H15", "length_ang": 1.008, "bond_order": 0.43}, {"atoms": "F6–H15", "length_ang": 1.157, "bond_order": 0.39}]}, {"point": "the products' complex", "molecules": "Ge₂H₅OF₂⁻ + H₂ + 3 H₂O", "free_energy_at_25_C_kJ_per_mol": {"ωB97M-V": -0.7, "PBE0-D3(BJ)": 13.7, "r²SCAN-D4": -6.1, "LC-ωPBE-D3(BJ)": 12.7, "ωB97M-V in C-PCM": -4.6}, "energy_without_thermal_terms_by_ωB97M-V_kJ_per_mol": -54.4, "centre": "Ge2", "centre's_charge": 1.11, "centre's_neighbours": [{"atoms": "Ge2–H4", "group": "H₂, which leaves", "length_ang": 5.08, "bond_order": 0, "charge": 0.01}, {"atoms": "Ge2–O1", "group": "OH", "length_ang": 1.834, "bond_order": 0.7, "charge": -0.85, "hydrogen_bonds_accepted": 1}, {"atoms": "Ge2–Ge3", "group": "GeH₃", "length_ang": 2.432, "bond_order": 0.93, "charge": 0.24}, {"atoms": "Ge2–F5", "group": "F", "length_ang": 2.002, "bond_order": 0.36, "charge": -0.67, "hydrogen_bonds_accepted": 1}, {"atoms": "Ge2–F6", "group": "F", "length_ang": 1.945, "bond_order": 0.41, "charge": -0.66, "hydrogen_bonds_accepted": 1}, {"atoms": "Ge2–H11", "group": "H", "length_ang": 1.537, "bond_order": 0.9, "charge": -0.12}], "imaginary_modes_counted_as_real_per_cm": ["64i", "12i"]}], "barrier": {"at_25_C_kJ_per_mol": {"ωB97M-V": 127.3, "PBE0-D3(BJ)": 122.1, "r²SCAN-D4": 105.7, "LC-ωPBE-D3(BJ)": 136.1, "ωB97M-V in C-PCM": 123.4}, "range_over_the_methods_kJ_per_mol": 30.4, "that_range_as_percent_of_ωB97M-V's_barrier": 24, "by_ωB97M-V_it_runs": "from the separate reactants to saddle 1", "its_parts_by_ωB97M-V_kJ_per_mol": {"energy_in_a_vacuum": 17.6, "the_continuum": 40.3, "zero_point_energy": 5.8, "thermal_enthalpy": -6.0, "minus_T_times_entropy": 69.5}, "the_same_rise_by_the_structures'_B3LYP-D4_kJ_per_mol": 130.6}, "rates": [{"celsius": 25, "barrier_by_ωB97M-V_kJ_per_mol": 127.3, "log10_of_the_rate_per_second_with_1_mol_per_L_of_etchant": {"ωB97M-V": -9.5, "PBE0-D3(BJ)": -8.6, "r²SCAN-D4": -5.7, "LC-ωPBE-D3(BJ)": -11.1, "ωB97M-V in C-PCM": -8.8}, "log10_of_the_dilute_rate_constant_from_the_separate_reactants_by_ωB97M-V_L_per_mol_s": -9.5}, {"celsius": 80, "barrier_by_ωB97M-V_kJ_per_mol": 139.4, "log10_of_the_rate_per_second_with_1_mol_per_L_of_etchant": {"ωB97M-V": -7.7, "PBE0-D3(BJ)": -7.0, "r²SCAN-D4": -4.6, "LC-ωPBE-D3(BJ)": -9.1, "ωB97M-V in C-PCM": -7.2}}], "another_path": {"mechanism": "associative: the centre takes a new group, and the bond breaks afterwards", "points": ["the reactants' complex", {"point": "held point 1", "what": "No lower saddle was found for this part, in which Ge2–F6 forms. In its place this is the structure relaxed with Ge2–F6 held apart, from which DFT falls to the bonded side when it's let go.", "force_left_on_that_bond_eV_per_ang": 0.08, "free_energy_at_25_C_kJ_per_mol": {"ωB97M-V": 52.3, "PBE0-D3(BJ)": 51.8, "r²SCAN-D4": 50.7, "LC-ωPBE-D3(BJ)": 51.2, "ωB97M-V in C-PCM": 60.4}, "energy_without_thermal_terms_by_ωB97M-V_kJ_per_mol": -4.3, "centre": "Ge2", "centre's_charge": 0.68, "centre's_neighbours": [{"atoms": "Ge2–H4", "group": "H, which leaves", "length_ang": 1.534, "bond_order": 0.95, "charge": -0.08}, {"atoms": "Ge2–O1", "group": "OH", "length_ang": 1.87, "bond_order": 0.66, "charge": -0.8, "hydrogen_bonds_accepted": 1, "angle_from_the_leaving_atom": 100}, {"atoms": "Ge2–Ge3", "group": "GeH₃", "length_ang": 2.436, "bond_order": 0.97, "charge": 0.26, "angle_from_the_leaving_atom": 116}, {"atoms": "Ge2–F6", "group": "F", "length_ang": 3.367, "bond_order": 0, "charge": -0.69, "hydrogen_bonds_accepted": 3, "angle_from_the_leaving_atom": 71}, {"atoms": "Ge2–H11", "group": "H", "length_ang": 1.537, "bond_order": 0.94, "charge": -0.09, "angle_from_the_leaving_atom": 112}], "other_imaginary_modes_counted_as_real_per_cm": ["2i"]}, {"point": "intermediate 1", "what": "an adduct", "molecules": "Ge₂H₆OF⁻ + HF + 3 H₂O", "free_energy_at_25_C_kJ_per_mol": {"ωB97M-V": 48.5, "PBE0-D3(BJ)": 50.0, "r²SCAN-D4": 43.1, "LC-ωPBE-D3(BJ)": 52.0, "ωB97M-V in C-PCM": 39.0}, "energy_without_thermal_terms_by_ωB97M-V_kJ_per_mol": -21.3, "centre": "Ge2", "centre's_charge": 0.7, "centre's_neighbours": [{"atoms": "Ge2–H4", "group": "H, which leaves", "length_ang": 1.537, "bond_order": 0.94, "charge": -0.1}, {"atoms": "Ge2–O1", "group": "OH", "length_ang": 2.086, "bond_order": 0.4, "charge": -0.78, "hydrogen_bonds_accepted": 2, "angle_from_the_leaving_atom": 93}, {"atoms": "Ge2–Ge3", "group": "GeH₃", "length_ang": 2.432, "bond_order": 0.97, "charge": 0.25, "angle_from_the_leaving_atom": 120}, {"atoms": "Ge2–F5", "group": "F", "length_ang": 2.027, "bond_order": 0.34, "charge": -0.68, "hydrogen_bonds_accepted": 1, "angle_from_the_leaving_atom": 90}, {"atoms": "Ge2–H11", "group": "H", "length_ang": 1.533, "bond_order": 0.94, "charge": -0.1, "angle_from_the_leaving_atom": 117}]}, {"point": "saddle 2", "what": "Between the two ends of its descents, Ge2–H4 breaks and H15 moves from F6 to H4.", "unstable_mode_per_cm": "536i", "that_mode_mostly_changes": ["F6–H15", "H4–H15", "Ge2–H4"], "free_energy_at_25_C_kJ_per_mol": {"ωB97M-V": 127.6, "PBE0-D3(BJ)": 123.8, "r²SCAN-D4": 107.5, "LC-ωPBE-D3(BJ)": 136.8, "ωB97M-V in C-PCM": 123.7}, "energy_without_thermal_terms_by_ωB97M-V_kJ_per_mol": 57.0, "centre": "Ge2", "centre's_charge": 0.95, "centre's_neighbours": [{"atoms": "Ge2–H4", "group": "H₂, which leaves", "length_ang": 1.938, "bond_order": 0.33, "charge": -0.26}, {"atoms": "Ge2–O1", "group": "OH", "length_ang": 1.837, "bond_order": 0.7, "charge": -0.84, "hydrogen_bonds_accepted": 1, "angle_from_the_leaving_atom": 87}, {"atoms": "Ge2–Ge3", "group": "GeH₃", "length_ang": 2.438, "bond_order": 0.94, "charge": 0.26, "angle_from_the_leaving_atom": 89}, {"atoms": "Ge2–F5", "group": "F", "length_ang": 1.914, "bond_order": 0.43, "charge": -0.64, "hydrogen_bonds_accepted": 1, "angle_from_the_leaving_atom": 174}, {"atoms": "Ge2–H11", "group": "H", "length_ang": 1.539, "bond_order": 0.9, "charge": -0.1, "angle_from_the_leaving_atom": 86}], "other_changing_bonds": [{"atoms": "H4–H15", "length_ang": 0.989, "bond_order": 0.45}, {"atoms": "F6–H15", "length_ang": 1.181, "bond_order": 0.36}]}, "the products' complex"], "barrier_at_25_C_kJ_per_mol": {"ωB97M-V": 127.6, "PBE0-D3(BJ)": 123.8, "r²SCAN-D4": 107.5, "LC-ωPBE-D3(BJ)": 136.8, "ωB97M-V in C-PCM": 123.7}}, "net_reaction": {"about": "That bond's reaction with the neutral reagent, between separate molecules in the continuum with no explicit water, each at 1 mol/L but for water, which is pure. Against eight measured equilibria, ωB97M-V's net reactions are 28 kJ/mol (109%) too favourable for the four in which HF replaces a borate's OH, and 6 (47%) off on average for the rest. Against the NBS tables (Wagman et al., J. Phys. Chem. Ref. Data 11, Suppl. 2, 1982), ωB97M-V in SMD hydrates a lone HF 14 kJ/mol (43%) too weakly, and a water 4 kJ/mol (16%) too strongly, which by itself makes the side with HF too high.", "smiles": "F + [OH][GeH2][GeH3] >> [H][H] + [OH][GeH]([F])[GeH3]", "free_energy_at_25_C_kJ_per_mol": {"ωB97M-V": -52.5, "PBE0-D3(BJ)": -44.2, "r²SCAN-D4": -58.4, "LC-ωPBE-D3(BJ)": -47.7, "CCSD(T)": -45.3, "ωB97M-V in C-PCM": -51.4}, "energy_without_thermal_terms_by_ωB97M-V_kJ_per_mol": -49.3}, "starts_in_the_search": 9570, "series": ["Ge(GeH₃)–H, with H or OH on the centre, in which what changes is the number of OH groups on the centre", "GeH(GeH₃)(OH)–H with each etchant"], "structures_ang": {"the separate cluster": ["O 1.021 1.671 0.957", "Ge -0.526 0.808 0.470", "Ge 0.019 -1.160 -0.861", "H 1.632 1.067 1.407", "H -1.287 0.465 1.771", "H -1.271 1.908 -0.305", "H 0.928 -2.103 -0.048", "H -1.270 -1.915 -1.242", "H 0.755 -0.741 -2.148"], "the reactants' complex": ["O -0.994 -0.007 0.283", "Ge -1.457 -1.475 1.279", "Ge 0.491 -2.934 1.377", "H -2.680 -2.123 0.593", "F 1.396 1.743 -2.619", "F 0.935 3.197 -0.914", "O -1.711 2.606 -0.365", "O 0.293 -0.635 -2.038", "O 1.211 1.457 1.216", "H -0.559 -0.269 -0.570", "H -1.866 -0.859 2.628", "H 0.958 -3.262 -0.055", "H 1.639 -2.228 2.124", "H 0.152 -4.250 2.106", "H 1.180 2.457 -1.803", "H -1.577 1.672 -0.090", "H -0.803 2.909 -0.575", "H 0.742 0.212 -2.275", "H 1.009 -1.243 -1.799", "H 0.440 0.893 0.983", "H 1.201 2.139 0.514"], "saddle 1": ["O 0.869 -1.273 1.321", "Ge 1.757 -0.176 0.187", "Ge 0.660 1.215 -1.488", "H 1.836 -1.578 -1.138", "F 1.764 1.236 1.540", "F 0.094 -2.550 -1.979", "O -1.518 -2.022 0.144", "O -0.759 1.905 2.092", "O -2.451 0.579 0.368", "H 0.017 -1.588 0.934", "H 3.277 -0.363 0.315", "H 1.693 1.463 -2.607", "H -0.550 0.482 -2.089", "H 0.210 2.567 -0.904", "H 1.022 -2.025 -1.529", "H -1.071 -2.175 -0.717", "H -1.873 -1.102 0.118", "H 0.187 1.668 1.934", "H -0.941 1.621 3.000", "H -1.825 1.056 0.969", "H -2.400 1.059 -0.472"], "the products' complex": ["O -0.572 1.394 0.525", "Ge -0.762 0.934 -1.241", "Ge 0.431 -1.066 -1.945", "H -0.705 -2.602 2.407", "F -2.321 -0.225 -0.760", "F 0.710 2.142 -1.635", "O -2.717 -0.098 1.836", "O 1.655 0.143 1.522", "O 3.083 1.581 -0.453", "H -1.285 1.002 1.069", "H -1.722 1.829 -2.039", "H 0.650 -1.958 -0.706", "H 1.798 -0.738 -2.575", "H -0.417 -1.850 -2.966", "H -2.250 -0.843 2.244", "H -0.280 -2.044 2.110", "H -2.699 -0.292 0.868", "H 0.833 0.590 1.196", "H 1.574 -0.768 1.200", "H 2.731 1.041 0.286", "H 2.267 1.826 -0.943"], "held point 1": ["O 1.749 -0.947 -2.207", "Ge 0.548 -0.478 -0.852", "Ge 0.182 1.921 -1.065", "H 1.340 -0.936 0.380", "F 4.105 -0.339 -2.020", "F -1.458 -0.288 1.846", "O 0.517 1.232 2.555", "O -3.272 0.298 0.095", "O -0.922 -2.820 1.896", "H 1.414 -0.723 -3.091", "H -0.680 -1.365 -1.115", "H -0.059 2.241 -2.554", "H 1.436 2.677 -0.588", "H -1.035 2.379 -0.246", "H 3.134 -0.576 -2.100", "H -0.236 0.643 2.263", "H 1.241 1.015 1.951", "H -2.559 0.086 0.762", "H -2.891 1.005 -0.447", "H -1.416 -3.182 2.645", "H -1.140 -1.844 1.893"], "intermediate 1": ["O -1.060 -0.124 -1.925", "Ge -1.395 0.169 0.113", "Ge -0.213 -1.867 0.720", "H -2.922 0.136 -0.064", "F -1.618 0.601 2.081", "F -1.876 1.572 -3.353", "O 1.669 -0.055 -1.809", "O 0.836 1.237 2.824", "O 2.431 1.419 0.487", "H 0.686 -0.116 -1.917", "H -0.697 1.522 -0.065", "H 1.193 -1.552 1.266", "H -0.994 -2.617 1.821", "H -0.063 -2.806 -0.495", "H -1.512 0.787 -2.702", "H 2.080 0.874 -0.251", "H 1.958 -0.973 -1.693", "H 1.169 0.493 3.348", "H -0.099 0.992 2.604", "H -1.390 -0.983 -2.231", "H 1.817 1.292 1.242"], "saddle 2": ["O 0.540 -0.768 1.701", "Ge 1.776 -0.159 0.486", "Ge 1.078 0.968 -1.559", "H 1.570 -1.867 -0.405", "F 1.916 1.433 1.541", "F -0.315 -2.487 -1.282", "O -0.438 2.859 1.236", "O -1.900 0.462 1.285", "O -2.511 -0.978 -1.035", "H 0.334 -1.700 1.527", "H 3.210 -0.627 0.792", "H 1.703 0.214 -2.748", "H -0.453 0.937 -1.683", "H 1.568 2.428 -1.557", "H 0.702 -2.134 -0.796", "H 0.438 2.444 1.368", "H -1.046 2.087 1.187", "H -1.051 0.011 1.504", "H -2.181 0.018 0.452", "H -3.236 -1.601 -0.883", "H -1.706 -1.544 -1.130"]}, "run_times": ["search by a learned potential (OrbMol-v2) plus a model of solvation, 2 runs (12 to 21 atoms): 333 to 1,285 s each on 16 vCPUs (AMD EPYC).", "convergence of saddles, with the descents to their ends, by B3LYP-D4 in C-PCM water, in PySCF, 3 runs (21 atoms): 390 to 725 s each on 8 vCPUs (AMD EPYC).", "relaxation of the lowest candidates by B3LYP-D4 in C-PCM water, in PySCF, 3 runs (21 atoms): 387 to 419 s each on 8 vCPUs (AMD EPYC, Intel Xeon).", "vibrations by B3LYP-D4 in C-PCM water, in PySCF, 6 runs (21 atoms): 423 to 527 s each on 16 vCPUs (AMD EPYC).", "search by a learned potential (OrbMol-v2) plus a model of solvation, 4 runs (2 to 9 atoms): 11 to 45 s each on 4 vCPUs (AMD EPYC).", "relaxation of the lowest candidates by B3LYP-D4 in C-PCM water, in PySCF, 5 runs (2 to 12 atoms): 12 to 105 s each on 4 vCPUs (AMD EPYC).", "vibrations by B3LYP-D4 in C-PCM water, in PySCF, 5 runs (2 to 12 atoms): 4 to 189 s each on 4 vCPUs (AMD EPYC).", "def2-TZVPD single points in PySCF, in four functionals in SMD water, and in ωB97M-V also in C-PCM and a vacuum, 11 runs (2 to 21 atoms): 5 to 649 s each on 4 vCPUs (AMD EPYC, Intel Xeon)."]}